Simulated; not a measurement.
{"formula": "Sc2NiPtAs2", "space_group": "Pm", "property": "orbital make-up of the electronic states", "method": {"name": "r²SCAN, with Löwdin's projections of the states", "program": "our DFT code", "known_error": "In our tests on 61 crystals, our DFT code and VASP agreed within 0.05 eV on a centre and 1 point on a share nine times in ten, but another choice of orbitals often changes a share by 10 to 60% of itself, and typically moves a centre by 0.1 eV, or by 0.3 for an early metal's d and 0.7 for a metal's p."}, "notes": ["Our DFT code projects the states on free atoms' orbitals, made orthogonal by Löwdin's method, and our own script averages over energy, so counts and shares are approximate.", "A shell's centre is the mean energy of the middle 80% of its filled states, over all its element's atoms, and its marks are the means around their 10% and 90% points. Its count includes its share of the bonds, so a formally empty shell has one too.", "Energies are from the valence-band top, and states are counted down to −12 eV, or −17 for Sc 3d, As 4s and As 4p. A shell may have gaps between its marks, so its centre is a mean and needn't be a level. Weight in a distant band can pull a mark far out, and the centre too.", "The shares of the highest filled and the lowest empty state are means over any states that are degenerate with them. Those within 0.3 eV can differ, since a flatter band nearby can outweigh that state.", "The rest of the states lies in shells that aren't named, such as most elements' outer s, or in no orbital, as between the atoms. Most metals' empty p shells aren't projected on, so their neighbours' counts and shares take in part of that weight.", "The d shell of Sc is wide enough to take in part of the neighbours' states, so its weight in the filled states can be too high.", "These states are calculated without spin–orbit coupling, which would split Pt 5d.", "The remaining notes are on the crystal's structure and ground state.", "With spin–orbit coupling a gap in r²SCAN is usually too narrow, so it needn't be nearer the real one than the gap without."], "caution": "The crystal's structure or ground state is in some doubt; see the notes after the results.", "values": {"filled_shells": {"Sc 3d": {"electrons_per_atom": 1.9, "centre_eV": -2.84, "lower_mark_eV": -7.0, "upper_mark_eV": -0.9}, "Ni 3d": {"electrons_per_atom": 8.9, "centre_eV": -2.4, "lower_mark_eV": -3.7, "upper_mark_eV": -1.5}, "Pt 5d": {"electrons_per_atom": 8.9, "centre_eV": -4.23, "lower_mark_eV": -5.7, "upper_mark_eV": -2.4}, "As 4s": {"electrons_per_atom": 1.6, "centre_eV": -12.0, "lower_mark_eV": -12.5, "upper_mark_eV": -8.2}, "As 4p": {"electrons_per_atom": 4.0, "centre_eV": -4.03, "lower_mark_eV": -6.1, "upper_mark_eV": -1.3}}, "shares_within_0.3_eV_of_the_valence_band_top_percent": {"Sc 3d": 60, "As 4p": 23, "Ni 3d": 5, "Pt 5d": 4, "the rest": 8}, "shares_within_0.3_eV_of_the_conduction_band_bottom_percent": {"Sc 3d": 48, "Ni 3d": 22, "As 4p": 15, "Pt 5d": 7, "As 4s": 1, "the rest": 7}, "shares_of_the_highest_filled_state_percent": {"Sc 3d": 71, "As 4p": 17, "Pt 5d": 2, "Ni 3d": 1, "the rest": 8}, "shares_of_the_lowest_empty_state_percent": {"Sc 3d": 45, "Ni 3d": 26, "As 4p": 16, "Pt 5d": 8, "the rest": 5}}, "structure": {"cell": {"a": 7.333, "b": 4.211, "c": 13.994, "beta": 99.66}, "sites": [["Sc", "1a", 0, 0, 0], ["Sc", "1a", 0.2401, 0, 0.7505], ["Sc", "1a", 0.4878, 0, 0.503], ["Sc", "1a", 0.7451, 0, 0.2421], ["Sc", "1b", 0.0061, 0.5, 0.5051], ["Sc", "1b", 0.2435, 0.5, 0.2416], ["Sc", "1b", 0.502, 0.5, 0.0046], ["Sc", "1b", 0.7619, 0.5, 0.7574], ["Ni", "1a", 0.1833, 0, 0.566], ["Ni", "1a", 0.6879, 0, 0.0595], ["Ni", "1a", 0.9393, 0, 0.8168], ["Ni", "1b", 0.1847, 0.5, 0.0588], ["Pt", "1a", 0.4331, 0, 0.3107], ["Pt", "1b", 0.4378, 0.5, 0.8151], ["Pt", "1b", 0.6862, 0.5, 0.5664], ["Pt", "1b", 0.9346, 0.5, 0.3122], ["As", "1a", 0.1233, 0, 0.3823], ["As", "1a", 0.3699, 0, 0.1166], ["As", "1a", 0.6378, 0, 0.8803], ["As", "1a", 0.885, 0, 0.6328], ["As", "1b", 0.1173, 0.5, 0.8791], ["As", "1b", 0.3616, 0.5, 0.6248], ["As", "1b", 0.622, 0.5, 0.3759], ["As", "1b", 0.8724, 0.5, 0.1176]], "relaxed_in": "r²SCAN", "starting_structure": "a calculated one from the Open Quantum Materials Database"}, "ground_state": {"method": "r²SCAN", "program": "our DFT code", "energy_above_hull_meV_per_atom": 39, "magnetic_order": "none"}, "notes_on_the_results": {"notes": ["The remaining notes are on the crystal's structure and ground state.", "The ground state's band edges weren't searched for again with spin–orbit coupling, so its gap with that may be too wide.", "In r²SCAN, a gap as narrow as this crystal's is often half the real one, or less."]}, "run_times": {"this_property": ["Our DFT code, r²SCAN single point with density of states (24 atoms, 84 k-points, 416-point k-mesh for the density of states): 6.1 min on 16 vCPUs (Intel Xeon)."]}}